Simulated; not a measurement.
{"formula": "CoPtO4", "space_group": "Fdd2", "property": "magnetic ground state among collinear orders", "method": {"name": "r²SCAN+U (U = 2.3 eV on Co)", "program": "dft", "known_error": "On oxides and halides with a U in our tests, it told rightly whether a magnet has a net moment or is an antiferromagnet in 158 of 184, missed measured ordered moments by 0.3 μB on average, and gave an order to 10 of 11 that really have none. Its competing phases and elements may have used any of our builds. Put on one zero, their energies agreed within 0.13 meV per atom in nine of ten, but about one magnetic run in fifty ended in another state."}, "notes": ["The moments are spins alone, and a site's is that within a sphere whose radius is about 0.4 of its atom's shortest bond.", "A label such as O1 counts that element's sites, in the structure's order.", "The values with spin–orbit coupling rest on a further run, with no atom moved and the spins started along c. All the others leave it out."], "caution": "Some of these results are doubtful; see the notes after them.", "values": {"magnetic_order": "ferromagnetic", "kind_of_order_is_decided_in_this_method": true, "net_moment_μB_per_formula_unit": 1.0, "magnetisation_T": 0.2, "site_moments_μB": {"Co": 0.09, "Pt": 0.27, "O1": 0.16, "O2": 0.11}, "spin_polarisation_at_fermi_level_percent": -97, "whole_band_gap_of_the_insulating_spin_eV": 1.38, "with_spin_orbit": {"sizes_of_spin_moments_μB": {"Pt": 0.24, "O": 0.12}, "net_spin_moment_μB_per_formula_unit": 0.91}, "without_it_on_the_same_k_points": {"sizes_of_spin_moments_μB": {"Pt": 0.27, "O": 0.13}, "net_spin_moment_μB_per_formula_unit": 1.0}, "list_of_orders": [{"order": "parallel spins", "energy_meV_per_magnetic_atom": 0}, {"order": "no moments", "energy_meV_per_magnetic_atom": 101}, {"order": "parallel spins (1.9 μB on Co)", "energy_meV_per_magnetic_atom": 167}]}, "structure": {"cell": {"a": 8.702, "b": 8.998, "c": 6.018}, "sites": [["Co", "8a", 0, 0, 0], ["Pt", "8a", 0, 0, 0.4926], ["O", "16b", 0.1067, 0.0854, 0.7528], ["O", "16b", 0.1084, 0.0873, 0.2385]], "relaxed_in": "r²SCAN+U (U = 2.3 eV on Co)", "starting_structure": "a calculated one from the Alexandria database"}, "ground_state": {"method": "r²SCAN+U", "program": "dft", "energy_above_hull_meV_per_atom": 34}, "notes_on_the_results": {"notes": ["By their coarse meshes of k-points, the list's energies can be several meV off.", "The polarisation is averaged over about 0.1 eV, and is negative since it favours the minority spin.", "The crystal's relaxation began in space group I4_1md with 12 atoms in the primitive cell, and didn't keep that symmetry.", "This is the lowest state found from 15 collinear starts. The list's distances and energies, per Pt, are from rougher runs with fewer k-points, on the structure relaxed from parallel spins. The list leaves out further states, from +217 up.", "A run that starts from free atoms' orbitals, with high parallel spins, ends instead in another metallic state with moments of 1.9 μB. That lies 22 meV per atom above the lowest state that a search of the orbitals finds, with both on a starting guess that a learned potential had relaxed and DFT hadn't.", "It is a half-metal, with its gap in the majority spin.", "The crystal comes out as a metal with its U, which suits insulators: a U favours moments, and an order of charges or orbitals that would open a gap can be missed."]}}